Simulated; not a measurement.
{"formula": "RbPrW2O8", "space_group": "C2/c", "property": "band gap", "method": {"name": "HSE06, without phonons or spin–orbit coupling, but for the values that name the coupling", "program": "our DFT code"}, "notes": ["HSE06's band edges were sought on its k-mesh, at points where the ground state's bands lie at or near their edges, and where its own levels pointed to a narrower gap. So a place that symmetry doesn't fix is usually taken from those bands, and is only rough.", "Real 4f levels can lie within the gap, and absorb light below it.", "Coordinates of k are in the reciprocal axes of the conventional cell.", "The remaining notes are on the crystal's structure and ground state.", "Pr is calculated as trivalent, with its 4f electrons held in the core, so their moment and levels are left out. Its PAW file is pslibrary's, regenerated with an added f projector that was set by agreement with VASP.", "Pr's filled 4f level can really lie above the anions' bands, and narrow the gap greatly. Pr₂O₃'s measured optical gap is 3.9 eV (quoted by Boust et al., arXiv:2110.00400), while in our test HSE06 gave 5.3 with Pr's 4f shell frozen.", "The ground state's values with spin–orbit coupling are our DFT code's without it, plus the changes that VASP finds in r²SCAN, since our DFT code can't add it with our PAW files that hold 4f electrons in the core."], "values": {"band_gap_eV": 5.32, "gap_type": "indirect, but nearly direct", "valence_top_at": "near k = (0.06, 0.32, −0.06)", "conduction_bottom_at": "near k = (0, 0.55, 0)", "least_direct_gap_eV": 5.33, "least_direct_gap_at": "near k = (0, 0.5, 0)", "band_gap_with_spin_orbit_eV": 5.27, "least_direct_gap_with_spin_orbit_eV": 5.28}, "structure": {"cell": {"a": 10.87, "b": 10.737, "c": 7.715, "beta": 130.62}, "sites": [["Rb", "4e", 0, 0.1974, 0.25], ["Pr", "4e", 0, 0.7733, 0.25], ["W", "8f", 0.1913, 0.4993, 0.7324], ["O", "8f", 0.0251, 0.3953, 0.9768], ["O", "8f", 0.1332, 0.0743, 0.6924], ["O", "8f", 0.1863, 0.4307, 0.4361], ["O", "8f", 0.2339, 0.1558, 0.1389]], "relaxed_in": "r²SCAN", "starting_structure": "a calculated one from the Alexandria database"}, "ground_state": {"method": "r²SCAN", "program": "our DFT code", "energy_above_hull_meV_per_atom": 0, "band_gap_eV": 4.26, "band_gap_with_spin_orbit_eV": 4.21, "magnetic_order_without_4f_moments": "none"}, "notes_on_the_results": {"notes": ["At their nearest, the two edges' k-points lie 0.15 Å⁻¹ apart.", "The gap with spin–orbit coupling is HSE06's, less the 0.05 eV that the coupling takes from the gap in VASP's r²SCAN on this structure. That is only an estimate. The least direct gap with it is estimated in the same way. The coupling can't be added in our DFT code, since our PAW files with 4f electrons in the core are only scalar-relativistic."], "on_the_method": {"known_error": "In our tests on 35 oxides of early transition metals to which it gave over 4 eV, HSE06's gap was always wider than the measured one, mostly an edge of absorption, by 1.0 eV on average."}}, "run_times": {"this_property": ["Our DFT code, HSE06 single point with band energies (24 atoms, 16 k-points, bands at 6 k-points): 2.1 min on 16 vCPUs (Intel Xeon)."]}}